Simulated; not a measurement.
{"step": "WOF4* → WF4* + O*", "covered_by": "H*, 9 in the cell, or 7.2 a nm²", "face": "tetragonal WSi₂(112)", "about": "Part of a network of reactions for the thermal atomic layer deposition of WSi2 on itself. The slab was cut from the crystal at rev-vdW-DF2's lattice (a = 3.226, c = 7.858 Å), and is 8.4 Å thick, with its lowest 57% of atoms held and Si outermost. In rev-vdW-DF2 it had the lowest surface energy of 19 endings of 9 low-index faces that aren't polar, each in its smallest cell, at chemical potentials midway between those of the film's equilibria with its two neighbouring solids. In rev-vdW-DF2's tests of this slab with Cl, CO and an adatom, a finer k-mesh than the energies' moved an energy of adsorption by up to 0.005 eV (0.3%), a wider cell (where the site was the same) by 0.04 eV (2.4%), and more held layers by 0.09 eV (5.5%), where the percentages are of those energies' mean size. Its outer atoms shift off their symmetric places, in patterns that lie within 0.02 eV a cell of one another. The film is taken to be this form of the crystal, though it may grow in another, or be amorphous.", "method": "Plane-wave PAW DFT in our DFT code. rev-vdW-DF2 made the structures and vibrations, from starts that learned potentials proposed, and r²SCAN+rVV10, optB88-vdW and RPBE are single points on those structures. optB88-vdW is close kin to rev-vdW-DF2, so their agreement shows little. RPBE has no dispersion, so it binds large fragments too weakly, to the slab and to each other. A star marks what is adsorbed. Energies are electronic, with no zero-point energy unless they say so. PET-MAD ran with D3 dispersion. The slab is W24Si60, with its lowest 48 atoms held, in a cell of 1.24 nm² by 27.5 Å, with a dipole correction. Its k-mesh is 2×2 shifted for structures and 3×3 for energies, which are extrapolated from a Gaussian smearing of 0.2 eV. Each energy had a search for lower electronic states. rev-vdW-DF2's also tested for a magnet, and the other methods have spin only where it found one. In a bond or a structure the slab's atoms are marked (s) and the layer's (l), and z is from the slab's highest atom under the layer alone. Atoms count as bonded within 1.22 times the sum of their covalent radii plus 0.1 Å, and hollows of different stacking aren't told apart. Wavenumbers are with the slab held still, so by the reduced mass the stretch of a bond to one of its atoms is too low, by up to about half where that atom is much the lighter. The layer is held still too, so the stretch of a heavy atom's bond to one of its light atoms can be several times too low. The layer's copies are spectators, and whatever the equation names is added to them. Every structure has that same count, which stay whole on the slab but are arranged anew, and its energy is taken against the layer alone, as its own search arranged it, which needn't be the lowest way. What is added can squeeze the spectators into the rest of a small cell, which can cost more than on a wide face at this coverage. Only a metal atom that is added, bare or in a complex, may bond to spectators, and not if one of its ligands is their like. Any other bond to one counts as another species, and so as another step. Whether such a layer would form, or last at a process's temperature, isn't tested here. Each reactant and product is at its lowest found, in a cell of its own with the whole layer. But WOF4* was sought by landing the free molecule, so a lower form may lie behind a barrier. A path may pass through such a form, and the values still count from the given one.", "the_layer_alone_in_rev-vdW-DF2": {"copies_by_their_bonds": {"H to 1 Si": 6, "H to 1 W": 3}}, "search": "The learned potential PET-MAD began 18 scans and 40 guesses with the bonds half made, tried tops in 48 further arrangements of the spectators, and refined the lowest. DFT tried 3 of its lowest paths, and a lower one may exist. Moves between sites, of the spectators too, are taken to be faster than the step.", "known_errors": ["Against 15 barriers of small molecules on Ru, Rh, Ir and NiAl, derived from measurements (three are those of functionals that match molecular beams, one of them RPBE), the mean absolute error was 0.41 eV (46% of the mean size) in rev-vdW-DF2, 0.50 (55%) in r²SCAN+rVV10, 0.35 (39%) in optB88-vdW and 0.16 (18%) in RPBE. On average rev-vdW-DF2 put the 7 from the gas 0.56 eV (77%) too low, the 5 splittings on the surface 0.29 eV (31%) too low and the 3 recombinations 0.28 eV (22%) too high. In rev-vdW-DF2, 29 differences between them of over 0.2 eV (0.87 on average) were 58% off, and 86% had the right sign. So rev-vdW-DF2 missed our pass mark (0.2 eV and 25%, with differences under 50% off and 85% right in sign). RPBE met it. Trends between faces are barely tested. No measured case had a halogen, a precursor or a large ligand, or was on Mo or a silicide.", "In all 26 whole reactions that were checked against tabulated enthalpies (of metal halides, carbonyls and RuO₄), all four methods put the way from the gaseous precursor to the film too far uphill, by a mean 1.6 to 1.9 eV a molecule (47% to 57% of the mean size). Their spread doesn't show this error, and how it's shared among the steps is unknown.", "That check is of clean faces. Among spectators only two values were checked, water's binding among O on Ru and CO's barrier to burning among O on Rh (with 0.44 of a layer, against the measured 0.5), and the mean absolute error was 0.18 eV (20% of the mean size) in rev-vdW-DF2, 0.33 (37%) in r²SCAN+rVV10, 0.18 (21%) in optB88-vdW and 0.27 (30%) in RPBE. These are too few for a pass.", "A lower arrangement may exist. A fragment that is no step's reactant has seldom had such a start.", "Of 161 random states and tops on covered faces, a search twice as long from another seed found one lower by over 0.1 eV for 29 (18%), by 1.12 eV at most, and only a higher one for 25. It found one for 1 of the 2 that had none.", "In 14 random cases with no spin in the narrower cells, VASP's r²SCAN+rVV10 gave the saddles' heights over their two ends within 0.008 eV of this program's on average (1.0% of their mean size), and 0.04 eV at worst."], "outcome": "The top is a saddle that was converged on DFT's forces, with a negative curvature along its mode. DFT relaxations from its two sides gave the structures before and after it. Those could stop at 0.05 eV/Å, so either may be a shelf and no true minimum. It's the highest point of a path of several stages, not all of which DFT followed.", "top_above_the_reactants_eV": {"covered": {"rev-vdW-DF2": 1.17, "r²SCAN+rVV10": 1.03, "optB88-vdW": 1.24, "RPBE": 1.9, "range": "0.87 eV, 65% of their mean size (0.21 eV without RPBE)"}}, "top_above_the_free_molecule_eV": {"covered": {"rev-vdW-DF2": 0.68, "r²SCAN+rVV10": 0.44, "optB88-vdW": 0.63, "RPBE": 1.96, "range": "1.52 eV, 164% of their mean size (0.24 eV without RPBE)", "signs": "agree"}}, "rates": {"about": "By transition-state theory, at kT/h over the highest in free energy of the top and the two sides, with no tunnelling, diffusion or count of equivalent paths. Where two fragments meet, a constant is per site, and is to be multiplied by both coverages. The adsorbate's atoms vibrate harmonically on a rigid slab, with imaginary modes and those under 50 cm⁻¹ raised to that, which understates the entropy of what is loosely bound. They leave out the layer's own vibrations and the entropy of its arrangements. The products apart have no energy here, so no rise to them is counted.", "°C": [200, 300, 400], "forward": {"rev-vdW-DF2_zero_point_change_to_the_top_eV": -0.02, "rev-vdW-DF2_prefactor_over_the_top_at_300_°C_per_s": "1.9e+11", "log10_rate_constant_per_s": {"rev-vdW-DF2": [-1.0, 1.2, 2.7], "r²SCAN+rVV10": [0.5, 2.4, 3.7], "optB88-vdW": [-1.7, 0.5, 2.1], "RPBE": [-8.7, -5.2, -2.8], "range": [9.2, 7.6, 6.5], "range_without_RPBE": [2.2, 1.9, 1.6]}}, "from_the_gas": {"about": "Of an ideal gas that is trapped at every collision, and then either leaves or takes this step, on 15 sites a nm². It assumes a free way to where the path begins, which may be a ready hole in the layer, so the real chance may be orders of magnitude lower.", "collisions_per_site_and_s_at_10_Pa": [4900.0, 4400.0, 4100.0], "log10_chance_per_collision_if_the_way_in_is_free": {"rev-vdW-DF2": [-12.7, -11.3, -10.2], "r²SCAN+rVV10": [-10.2, -9.2, -8.4], "optB88-vdW": [-12.1, -10.8, -9.8], "RPBE": [-26.3, -22.5, -19.8], "range": [16.1, 13.3, 11.4], "range_without_RPBE": [2.5, 2.1, 1.8]}}}, "in_rev-vdW-DF2": {"apart": {"WOF4*": "no bond to the slab"}, "along_the_path": {"before": {"eV_against_the_top_on_the_structures_mesh": -0.3, "parting_W1–O6_Å": 2.02, "bonded": "W to 2 Si; O to 1 Si and 1 W"}, "top": {"eV_against_the_top_on_the_structures_mesh": 0.0, "parting_W1–O6_Å": 2.71, "bonded": "W to 2 Si; O to 1 Si and 1 W; W to a spectator's H"}, "after": {"eV_against_the_top_on_the_structures_mesh": -0.19, "parting_W1–O6_Å": 3.37, "bonded": "W to 2 Si; O to 1 Si and 1 W; W to a spectator's H"}}, "at_the_top": {"bonds_to_the_slab_Å": {"W1–Si(s)": [2.6, 2.62], "O6–Si(s)": [1.64], "O6–W(s)": [2.2]}, "own_bonds_Å": {"W1–F2": 1.88, "W1–F3": 1.9, "W1–F4": 1.88, "W1–F5": 1.91}, "bader_charge_e": -1.47, "bader_charges_e": {"W1": 2.32, "F2": -0.6, "F3": -0.59, "F4": -0.62, "F5": -0.63, "O6": -1.36}, "work_function_eV": {"the_layer_alone": 4.82, "with_it": 5.61}, "wavenumbers_cm-1": "30i 57 86 108 117 122 166 176 219 255 288 307 328 564 590 620 629 697", "to_the_nearest_spectators_Å": ["W1–H(l) 2.05", "F4–H(l) 2.65", "F2–H(l) 3.01"], "structure_Å": "W1 0.00 0.00 1.64; F2 -1.73 -0.55 2.11; F3 0.24 0.37 3.49; F4 0.16 1.88 1.60; F5 1.18 -1.44 2.07; O6 2.46 0.66 0.70; Si(s) -1.12 0.63 -0.62; Si(s) 1.81 -0.56 -0.17; W(s) 2.98 1.42 -1.30; H(l) -0.49 -1.64 0.50; H(l) -2.10 3.25 1.50; H(l) -1.81 -3.49 1.50"}}, "notes": ["WOF4* is bound differently on the clean face (W to 1 Si), so the two faces' values are of unlike states.", "The clean face's top is no saddle."], "run_times": ["a search for a fragment's layers with the learned potential PET-MAD (113 atoms): 2,451 s on 16 vCPUs (AMD EPYC).", "anneals by molecular dynamics, and relaxations with a learned potential, and not DFT (93 atoms): 118 s on one shared H100.", "relaxations with a learned potential, and not DFT (93 atoms): 2 s on one shared H100.", "rev-vdW-DF2 relaxation of a slab in our DFT code, 5 runs (93 atoms): 58 to 192 s each on 16 vCPUs (AMD EPYC, Intel Xeon).", "rev-vdW-DF2 single point on a slab in our DFT code, with a search for lower electronic states, 4 runs (93 to 99 atoms): 25 to 614 s each on 16 vCPUs (AMD EPYC, Intel Xeon).", "a search for a fragment's poses with the learned potential PET-MAD (90 atoms): 1,081 s on 16 vCPUs (AMD EPYC).", "a search for a step's saddles with the learned potential PET-MAD, 2 runs (90 to 99 atoms): 2,432 to 4,609 s each on 16 vCPUs (Intel Xeon).", "a search for a fragment's poses among spectators with the learned potential PET-MAD (99 atoms): 350 s on 16 vCPUs (AMD EPYC).", "rev-vdW-DF2 search for a saddle and its ends in our DFT code, with the learned potential PET-MAD choosing the steps (99 atoms): 2,252 s on 16 vCPUs (Intel Xeon).", "r²SCAN+rVV10 single point on a slab in our DFT code, with a search for lower electronic states, 2 runs (93 to 99 atoms): 112 to 116 s each on 16 vCPUs (AMD EPYC).", "optB88-vdW single point on a slab in our DFT code, with a search for lower electronic states, 2 runs (93 to 99 atoms): 31 to 95 s each on 16 vCPUs (AMD EPYC, Intel Xeon).", "RPBE single point on a slab in our DFT code, with a search for lower electronic states, 2 runs (93 to 99 atoms): 34 to 97 s each on 16 vCPUs (AMD EPYC, Intel Xeon).", "rev-vdW-DF2 force constants of an adsorbate by finite differences in our DFT code (99 atoms): 883 s on 16 vCPUs (Intel Xeon)."]}